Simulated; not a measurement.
{"formula": "Pd15AgSn4", "space_group": "P4/mmm", "property": "plasma frequency and Fermi velocity", "method": {"name": "r²SCAN", "program": "The DFT code and BoltzTraP2 26.3.1", "known_error": "In our tests on 28 metals, its plasma frequencies missed the measured ones by 13% in the median and were mostly too high, most of all in the magnets Fe and FeSn, at 1.7 and 2.6 times the measured."}, "notes": ["BoltzTraP2 interpolated the bands from 2880 irreducible k-points. The sums over the Fermi surface are at 300 K, without spin–orbit coupling. The plasma frequency is Drude's, unscreened. All electrons are taken to have one mean free path λ, which isn't calculated. Correlations that make electrons heavier are left out."], "structure": {"cell": {"a": 4.005, "c": 19.849}, "sites": [["Pd", "1a", 0, 0, 0], ["Pd", "2e", 0, 0.5, 0.5], ["Pd", "2g", 0, 0, 0.1998], ["Pd", "2g", 0, 0, 0.3995], ["Pd", "4i", 0, 0.5, 0.0998], ["Pd", "4i", 0, 0.5, 0.2988], ["Ag", "1c", 0.5, 0.5, 0], ["Sn", "2h", 0.5, 0.5, 0.1963], ["Sn", "2h", 0.5, 0.5, 0.399]], "relaxed_in": "r²SCAN", "starting_structure": "a calculated one from the Alexandria database"}, "values": {"plasma_frequency_eV": 2.53, "rms_fermi_velocity_1e5_m_per_s": 2.47, "resistivity_times_mean_free_path_1e-16_ohm_m2": 22.3, "lowest_plasma_frequency_eV": 1.92, "highest_plasma_frequency_eV": 2.79, "resistivity_times_mean_free_path_along_best_axis_1e-16_ohm_m2": 19.0, "resistivity_times_mean_free_path_along_worst_axis_1e-16_ohm_m2": 34.3}, "ground_state": {"method": "r²SCAN", "program": "dft", "energy_above_hull_meV_per_atom": 19, "magnetic_order": "none"}, "notes_on_the_results": {"notes": ["The plasma frequency is 2.79 eV in the ab plane and 1.92 along c, with a root mean square of 2.53. On their own k-mesh, these sums have 0.64 states per eV and atom at the Fermi level.", "The resistivity times λ is 19.0 × 10⁻¹⁶ Ω m² in the ab plane and 34.3 along c, with a harmonic mean of 22.3."]}, "run_times": {"this_property": ["r²SCAN single point with band energies, 18 runs (20 atoms, 144 k-points): from 12 s (bands at 40 k-points) to 2.3 min (bands at 480 k-points) on 16 vCPUs, summing to 14 min.", "BoltzTraP2, band interpolation and Boltzmann transport, 6 runs (20 atoms): from 3 s (16 bands, 40 irreducible k-points) to 61 s (16 bands, 2,880 irreducible k-points) on 4 vCPUs (Intel Xeon), summing to 86 s.", "Together these used 3.7 vCPU-hours."]}}